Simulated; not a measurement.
{"formula": "YCo2Al9", "space_group": "P6/mmm", "property": "orbital make-up of the electronic states", "method": {"name": "r²SCAN, with Löwdin's projections of the states", "program": "our DFT code", "known_error": "In our tests on 61 crystals, our DFT code and VASP agreed within 0.05 eV on a centre and 1 point on a share nine times in ten, but another choice of orbitals often changes a share by 10 to 60% of itself, and typically moves a centre by 0.1 eV, or by 0.3 for an early metal's d and 0.7 for a metal's p."}, "notes": ["Our DFT code projects the states on free atoms' orbitals, made orthogonal by Löwdin's method, and our own script averages over energy, so counts and shares are approximate.", "A shell's centre is the mean energy of the middle 80% of its filled states, over all its element's atoms, and its marks are the means around their 10% and 90% points. Its count includes its share of the bonds, so a formally empty shell has one too.", "Energies are from the Fermi level, and states are counted down to −12 eV, or −17 for Y 4d and Al 3p. A shell may have gaps between its marks, so its centre is a mean and needn't be a level. Weight in a distant band can pull a mark far out, and the centre too.", "Densities of states are of both spins, and are converged to about 5%, except beside narrow peaks and in dips. Those at the Fermi level are averaged over about 0.1 eV, so beside a steep edge they take in its tail.", "The rest of the states lies in shells that aren't named, such as most elements' outer s, or in no orbital, as between the atoms. Most metals' empty p shells aren't projected on, so their neighbours' counts and shares take in part of that weight.", "The d shell of Y is wide enough to take in part of the neighbours' states, so its weight in the filled states and at the Fermi level can be too high.", "The remaining notes are on the crystal's structure and ground state.", "r²SCAN puts the magnetic metals Cr, Fe and Co too low in energy beside many of their compounds, so one that has been made can seem unstable, most of all where that element is among its competing phases."], "values": {"filled_shells": {"Y 4d": {"electrons_per_atom": 1.9, "centre_eV": -2.49, "lower_mark_eV": -5.7, "upper_mark_eV": -0.4}, "Co 3d": {"electrons_per_atom": 8.2, "centre_eV": -2.4, "lower_mark_eV": -3.9, "upper_mark_eV": -1.2}, "Al 3p": {"electrons_per_atom": 2.2, "centre_eV": -4.05, "lower_mark_eV": -8.3, "upper_mark_eV": -1.1}}, "states_at_the_fermi_level_per_eV_per_atom": 0.34, "mean_states_per_eV_per_atom_in_ranges_from_the_fermi_level": {"−1.5 to 0 eV": 0.43, "−0.3 to 0 eV": 0.22, "0 to 0.3 eV": 0.4, "0 to 1.5 eV": 0.53}, "shares_at_the_fermi_level_percent": {"Co 3d": 24, "Al 3p": 23, "Y 4d": 22, "the rest": 31}, "states_at_the_fermi_level_per_eV_per_atom_of_its_element": {"Y 4d": 0.88, "Co 3d": 0.5, "Al 3p": 0.1}}, "structure": {"cell": {"a": 7.787, "c": 3.814}, "sites": [["Y", "1a", 0, 0, 0], ["Co", "2c", "1/3", "2/3", 0], ["Al", "3f", 0.5, 0, 0], ["Al", "6m", 0.2116, 0.4232, 0.5]], "relaxed_in": "r²SCAN", "starting_structure": "a guess, made by putting other elements into a structure that a learned potential had relaxed, and scaling its cell"}, "ground_state": {"method": "r²SCAN", "program": "our DFT code", "energy_above_hull_meV_per_atom": 61, "magnetic_order": "none"}, "notes_on_the_results": {"notes": ["Within 1.5 eV of the Fermi level the density of states, per eV and atom and averaged over about 0.1 eV, is highest (0.88) at −1.35 eV. It stays above half of that from −1.88 to −0.93 eV, which reaches beyond those 1.5 eV. Within 1.5 eV of the Fermi level it is lowest (0.16) at −0.30 eV."]}, "run_times": {"this_property": ["Our DFT code, r²SCAN single point with density of states (12 atoms, 324 k-points, 1,700-point k-mesh for the density of states): 12 s on 16 vCPUs (AMD EPYC)."]}}